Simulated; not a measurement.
{"formula": "La3Si6N11", "space_group": "P4bm", "property": "Pockels effect", "method": {"name": "r²SCAN perturbation theory for χ⁽²⁾, the Raman tensors, the Born charges and the vibrations at Γ, in a clamped cell at 0 K and at low optical frequency", "program": "The DFT code, with our own scripts for combining those by Veithen, Gonze and Ghosez's formula", "known_error": "In our tests on ten bulk crystals with gaps over 1.5 eV in r²SCAN, a main entry was typically 16% from the measured one and 0.6 to 1.3 times it, but three or four times off against films of AlN and GaN, and other entries were rougher."}, "notes": ["r is in Voigt's notation, with x, y and z along a, b and c. Symmetry gives the entries that aren't listed, and all change sign in the inverted crystal.", "Each largest value is over all polarisations of the light and directions of the field. The field's sense, which isn't given, is the one that makes r positive, and its parts' signs follow that.", "A field E changes the refractive index n by −n³rE/2.", "The remaining notes are on the crystal's structure and ground state.", "The gap in r²SCAN is typically 20 to 30% too narrow, by our tests."], "values": {"largest_r_pm_per_V": 2.25, "largest_n3r_pm_per_V": 25.5, "largest_n3r_over_the_permittivity_along_the_field_pm_per_V": 1.99, "of_the_largest_r": {"light_polarised": "at θ = 38° from z, at any φ", "field": "at θ = 21° from z and at the light's φ", "electrons_part_pm_per_V": 0.26, "ions_part_pm_per_V": 1.98, "clamped_permittivity_along_the_field": 12.9, "vibrations_that_give_most": [{"frequency_cm-1": 174, "part_pm_per_V": 1.31, "kinetic_energy": "48% on La, 27% on Si and 25% on N"}]}, "of_the_largest_n3r": {"light_polarised": "at θ = 49° from z, at any φ", "field": "at θ = 21° from z and at the light's φ", "refractive_index": 2.256, "r_pm_per_V": 2.23, "electrons_part_pm_per_V": 0.42, "ions_part_pm_per_V": 1.81, "vibrations_that_give_most": [{"frequency_cm-1": 174, "part_pm_per_V": 1.16, "kinetic_energy": "48% on La, 27% on Si and 25% on N"}]}, "r_pm_per_V": {"r33": -2.16, "r13": -2.01, "r51": -0.82}, "electrons_parts_pm_per_V": {"r33": 0.27, "r13": -0.57, "r51": -0.61}, "ions_parts_pm_per_V": {"r33": -2.43, "r13": -1.44, "r51": -0.21}, "refractive_indices_for_light_polarised": {"across c": 2.288, "along c": 2.214}}, "structure": {"cell": {"a": 10.197, "c": 4.85}, "sites": [["La", "2a", 0, 0, 0], ["La", "4c", 0.181, 0.681, 0.0132], ["Si", "4c", 0.3833, 0.8833, 0.0442], ["Si", "8d", 0.0783, 0.2094, 0.5344], ["N", "2b", 0.5, 0, 0.0696], ["N", "4c", 0.3463, 0.8463, 0.6981], ["N", "8d", 0.0744, 0.233, 0.1817], ["N", "8d", 0.0799, 0.822, 0.6406]], "relaxed_in": "r²SCAN", "starting_structure": "a measured one from the Crystallography Open Database"}, "ground_state": {"method": "r²SCAN", "program": "dft", "energy_above_hull_meV_per_atom": 0, "magnetic_order": "none"}, "notes_on_the_results": {"notes": ["The electrons' response keeps r²SCAN's own gap, which is about 3.5 eV on its k-mesh, though a mesh can miss the band edges. The cell is clamped, as above its acoustic resonances, so the part that a piezoelectric strain adds is left out.", "The ratio of n³r to the clamped permittivity along the field is largest for about the same light and field as n³r. That permittivity is 12.8."]}, "run_times": {"this_property": ["r²SCAN DFPT Raman tensors and χ⁽²⁾ with their ground state (40 atoms, 16 k-points, further k-points of its own for the field's response): 2.4 min on 16 vCPUs (AMD EPYC).", "r²SCAN DFPT Γ-point phonons, permittivity and Born charges with their ground state (40 atoms, 24 k-points, further k-points of its own for the field's response): 2.2 min on 16 vCPUs (AMD EPYC).", "Together these used 73 vCPU-minutes."]}}